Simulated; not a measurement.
{"formula": "Ca2Sc3Sb4", "space_group": "P2_1/c", "property": "Mössbauer parameters", "of": {"nucleus": "121Sb"}, "method": {"name": "r²SCAN+rVV10", "program": "dft", "known_error": "In our tests its isomer shifts missed 16 measured ones by 0.5 mm/s on average, and its quadrupole couplings missed 83 measured ones of various elements, three of them Sb's, by 10% in the median."}, "notes": ["The parameters are for atoms at rest. Velocities are for the γ ray of 37.13 keV. The coupling is eQVzz, for the ground level's tabulated quadrupole moment Q of −543 mb (Stone, IAEA, INDC(NDS)-0833, 2021). A site's number counts its element's sites in the structure's order.", "The hyperfine field rests on the calculated magnetic order, leaves out its orbital and dipolar parts, and isn't given as a value. At Sb in Pd₂MnSb it was 15% too large (Phys. Rev. C 13, OSTI 7362589).", "The isomer shift is against InSb, from the density at the nucleus by a straight line that is fitted to the measured shifts of 16 sites. In our tests that line put InSb itself at +0.47 mm/s, and not at zero. How well it ranks similar crystals hasn't been tested.", "Spin–orbit coupling is left out, which can move the gradients at and beside Sb. In our tests it moved some heavy elements' by next to nothing, and Bi's in Bi₂Se₃ by over half.", "The gradients are those of the magnetic state, whose order, uneven filling of the orbitals or slight distortion can give a site a gradient or an asymmetry that the structure's symmetry forbids.", "Where the asymmetry is near 1, the signs and Vzz's axis say little."], "caution": "The crystal's structure or ground state is in some doubt; see the notes after the results.", "structure": {"cell": {"a": 8.03, "b": 7.952, "c": 7.919, "beta": 113.73}, "sites": [["Ca", "4e", 0.3111, 0.177, 0.4545], ["Sc", "2a", 0, 0, 0], ["Sc", "4e", 0.2502, 0.6468, 0.2565], ["Sb", "4e", 0.0009, 0.6513, 0.853], ["Sb", "4e", 0.4043, 0.547, 0.6675]], "relaxed_in": "r²SCAN+rVV10", "starting_structure": "a guess, made by putting other elements into another crystal's structure, and relaxing or resizing it with learned potentials"}, "values": {"sites": {"Sb1": {"isomer_shift_mm_per_s": 1.28, "quadrupole_coupling_mm_per_s": 2.42, "Vzz_1e21_V_per_m2": -5.52, "asymmetry": 0.59, "Vzz_axis": "at 55° to its shortest bond (to Sc)", "contact_hyperfine_field_T": null}, "Sb2": {"isomer_shift_mm_per_s": 1.38, "quadrupole_coupling_mm_per_s": 1.97, "Vzz_1e21_V_per_m2": -4.49, "asymmetry": 0.91, "Vzz_axis": "at 24° to its shortest bond (to Sc)", "contact_hyperfine_field_T": null}}, "mean_isomer_shift_mm_per_s": 1.33}, "ground_state": {"method": "r²SCAN+rVV10", "program": "dft", "energy_above_hull_meV_per_atom": 3, "magnetic_order": "ferromagnetic"}, "notes_on_the_results": {"notes": ["At Sb1 the calculation gives a contact hyperfine field of −6.3 T, counted as positive along the crystal's net spin moment.", "At Sb2 the calculation gives a contact hyperfine field of −4.9 T, counted as positive along the crystal's net spin moment.", "By Löwdin's projections, Sb1's valence shell holds 1.58 s and 4.05 p electrons, of which the p orbital along the axis of Vzz holds 1.39 electrons, and the two across it 1.33 each on average; Sb2's valence shell holds 1.58 s and 4.13 p electrons, of which the p orbital along the axis of Vzz holds 1.38 electrons, and the two across it 1.38 each on average. These counts move charge from anions to cations, so they compare only between sites with like neighbours, and to about 0.03 electron. In our tests an imbalance of under 0.2 electron followed the gradient poorly. In a few test crystals an s electron was worth about −19 mm/s of shift, and a p electron +1.", "The remaining notes are on the crystal's structure and ground state.", "DFT often gives a metal weak moments that the real one lacks, so this one's may not be real."]}, "run_times": {"this_property": ["r²SCAN+rVV10 single point with electric field gradients, 2 runs (18 atoms, spin-polarised): 97 s (192 k-points) and 2.4 min (432 k-points) on 16 vCPUs (AMD EPYC).", "r²SCAN+rVV10 single point (18 atoms, 192 k-points, spin-polarised): 81 s on 16 vCPUs (AMD EPYC).", "Together these used 86 vCPU-minutes."]}}